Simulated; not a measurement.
{"material": "Cu(001) on VSi-ended V₃Si(001) (A15 structure)", "family": "metal films on silicides and a germanide", "design": {"metal": "Cu(001)", "substrate": "V3Si(001):VSi"}, "interface": "Cu(001) on VSi-ended V₃Si(001) (A15 structure)", "metal_structure": "fcc", "model": "A clean film on a clean face, at 0 K. It is strained to a common cell with at least six of its atoms to a layer, and never to a smaller one or a multiple of that, even where the two lattices match, so it usually meets the face at many different sites. The work of adhesion is the work to part them, or twice the metal's surface energy if that is less. The contact angle follows from it by the Young–Dupré equation.", "method": "r²SCAN+rVV10 with PAW at 450 eV, in the DFT code. The learned potential PET-MAD searched for the face's reconstruction and the film's placing, and DFT relaxed the lowest that it found, with the ceramic's lower half held and the film's outer layers rigid. There is no dipole correction. Each material's crystal and surface energy, and an insulator's band edges, were calculated once beforehand, and aren't among this design's timed runs.", "check_against_measurements": {"summary": "No measurement of wetting was found for these crystals, so the values are unchecked. On insulating oxides and halides, the same method's changes were 0.73 J/m² off, against 0.84 for predicting none.", "properties": {}}, "warnings": ["This face's ending names its highest atoms, or an ionic crystal's highest cation, which needn't make up its whole outer plane."], "caution": "Some of these results are doubtful; see the notes after them.", "work_of_adhesion_J_per_m2": 3.57, "work_to_part_J_per_m2": 3.57, "work_to_part_before_sides_relax_J_per_m2": 3.85, "work_to_part_by_PET_MAD_J_per_m2": 2.96, "given_back_as_sides_relax_J_per_m2": {"film": 0.18, "ceramic": 0.1}, "contact_angle_degrees": 40, "metal_surface_energy_J_per_m2": 2.02, "ceramic_surface_energy_mean_of_both_faces_J_per_m2": 2.97, "first_layer_above_highest_ceramic_atom_angstrom": 1.97, "first_layer_to_nearest_ceramic_atom": {"Cu–V": {"least_angstrom": 2.34, "mean_angstrom": 2.52, "film_atoms": 13, "film_atoms_near_the_least": 11, "near_means_within_angstrom": 0.35}, "Cu–Si": {"least_angstrom": 2.29, "mean_angstrom": 2.74, "film_atoms": 13, "film_atoms_near_the_least": 6, "near_means_within_angstrom": 0.35}}, "in_the_top_angstrom_of_a_cell_of_the_bare_face": "1 Si and 3 V", "area_angstrom2": 87.2, "film_principal_strains": [0.0285, 0.0285], "angle_as_laid_between_film_shortest_in_plane_bond_and_face_shortest_repeat_degrees": 33.7, "k_mesh": [3, 3, 1], "crystals": ["V₃Si is indexed in Pm-3n, with a = 4.668 Å, as DFT relaxed it. It started from the Crystallography Open Database's entry 2300555, which PET-MAD relaxed first."], "structure_relaxed_by_PET_MAD": {"cell_angstrom": [[9.337, 0.0, 0.0], [0.0, 9.337, 0.0], [0.0, 0.0, 26.347]], "elements": ["V", "V", "V", "V", "V", "V", "V", "V", "Si", "Si", "Si", "Si", "V", "V", "V", "V", "V", "V", "V", "V", "V", "V", "V", "V", "Si", "Si", "Si", "Si", "V", "V", "V", "V", "V", "V", "V", "V", "V", "V", "V", "V", "Si", "Si", "Si", "Si", "V", "V", "V", "V", "V", "V", "V", "V", "V", "V", "V", "V", "Si", "Si", "Si", "Si", "V", "V", "V", "V", "Cu", "Cu", "Cu", "Cu", "Cu", "Cu", "Cu", "Cu", "Cu", "Cu", "Cu", "Cu", "Cu", "Cu", "Cu", "Cu", "Cu", "Cu", "Cu", "Cu", "Cu", "Cu", "Cu", "Cu", "Cu", "Cu", "Cu", "Cu", "Cu", "Cu", "Cu", "Cu", "Cu", "Cu", "Cu", "Cu", "Cu", "Cu", "Cu", "Cu", "Cu", "Cu", "Cu", "Cu", "Cu", "Cu", "Cu", "Cu", "Cu", "Cu", "Cu", "Cu"], "positions_angstrom": [[2.463, 5.882, 13.468], [2.197, 1.17, 13.52], [7.156, 5.852, 13.451], [6.891, 1.106, 13.558], [2.2, 8.159, 13.449], [2.471, 3.567, 13.557], [6.877, 8.132, 13.469], [7.143, 3.505, 13.523], [9.226, 9.26, 13.616], [9.462, 4.739, 13.616], [4.526, 9.298, 13.476], [4.822, 4.724, 13.471], [9.342, 7.002, 12.465], [9.344, 2.335, 12.62], [4.672, 7.008, 12.539], [4.676, 2.34, 12.631], [1.154, 0.02, 11.302], [1.194, 4.667, 11.255], [5.83, 0.004, 11.264], [5.879, 4.652, 11.203], [3.469, 0.017, 11.205], [3.518, 4.667, 11.265], [8.153, 0.002, 11.257], [8.192, 4.65, 11.306], [2.343, 7.009, 11.224], [2.341, 2.351, 11.292], [7.001, 6.998, 11.225], [7.004, 2.319, 11.293], [0.004, 7.004, 10.105], [0.005, 2.336, 10.153], [4.673, 7.004, 10.112], [4.674, 2.336, 10.143], [2.334, 5.836, 8.934], [2.334, 1.167, 8.934], [7.003, 5.836, 8.934], [7.003, 1.167, 8.934], [2.334, 8.17, 8.934], [2.334, 3.501, 8.934], [7.003, 8.17, 8.934], [7.003, 3.501, 8.934], [0.0, 0.0, 8.934], [0.0, 4.668, 8.934], [4.668, 0.0, 8.934], [4.668, 4.668, 8.934], [9.337, 7.002, 7.685], [9.337, 2.334, 7.685], [4.668, 7.002, 7.685], [4.668, 2.334, 7.685], [1.12, 0.0, 6.643], [1.12, 4.669, 6.643], [5.788, 0.0, 6.643], [5.788, 4.669, 6.643], [3.548, 9.336, 6.643], [3.548, 4.668, 6.643], [8.217, 9.336, 6.643], [8.217, 4.668, 6.643], [2.334, 7.002, 6.595], [2.334, 2.334, 6.595], [7.003, 7.002, 6.595], [7.003, 2.334, 6.595], [0.0, 7.002, 5.5], [0.0, 2.334, 5.5], [4.669, 7.002, 5.5], [4.669, 2.334, 5.5], [11.453, 14.853, 15.775], [13.005, 17.056, 15.417], [10.762, 9.19, 15.634], [12.31, 11.291, 15.694], [13.593, 13.425, 15.604], [15.054, 15.611, 15.432], [16.62, 17.816, 15.768], [14.477, 9.903, 15.605], [15.76, 12.036, 15.708], [17.295, 14.143, 15.632], [9.358, 16.337, 15.094], [17.947, 10.688, 15.454], [10.11, 12.646, 15.456], [9.683, 14.54, 17.358], [11.135, 16.706, 17.289], [9.046, 8.792, 17.361], [10.422, 10.961, 17.326], [11.854, 13.075, 17.368], [13.321, 15.294, 17.31], [14.744, 17.377, 17.306], [12.612, 9.458, 17.314], [14.032, 11.665, 17.395], [15.454, 13.875, 17.318], [16.929, 15.964, 17.287], [16.213, 10.25, 17.372], [17.646, 12.373, 17.328], [11.519, 14.9, 19.066], [12.956, 17.055, 19.066], [10.801, 9.154, 19.066], [12.238, 11.309, 19.066], [13.674, 13.464, 19.066], [15.11, 15.618, 19.066], [16.547, 17.773, 19.066], [14.392, 9.872, 19.066], [15.829, 12.027, 19.066], [17.265, 14.182, 19.066], [9.365, 16.336, 19.066], [17.983, 10.591, 19.066], [10.083, 12.745, 19.066], [9.724, 14.541, 20.847], [11.16, 16.696, 20.847], [9.006, 8.795, 20.847], [10.442, 10.95, 20.847], [11.878, 13.104, 20.847], [13.315, 15.259, 20.847], [14.751, 17.414, 20.847], [12.597, 9.513, 20.847], [14.033, 11.668, 20.847], [15.47, 13.823, 20.847], [16.906, 15.977, 20.847], [16.188, 10.232, 20.847], [17.624, 12.386, 20.847]]}, "structure_relaxed_by_DFT": {"cell_angstrom": [[9.337, 0.0, 0.0], [0.0, 9.337, 0.0], [0.0, 0.0, 26.347]], "elements": ["V", "V", "V", "V", "V", "V", "V", "V", "Si", "Si", "Si", "Si", "V", "V", "V", "V", "V", "V", "V", "V", "V", "V", "V", "V", "Si", "Si", "Si", "Si", "V", "V", "V", "V", "V", "V", "V", "V", "V", "V", "V", "V", "Si", "Si", "Si", "Si", "V", "V", "V", "V", "V", "V", "V", "V", "V", "V", "V", "V", "Si", "Si", "Si", "Si", "V", "V", "V", "V", "Cu", "Cu", "Cu", "Cu", "Cu", "Cu", "Cu", "Cu", "Cu", "Cu", "Cu", "Cu", "Cu", "Cu", "Cu", "Cu", "Cu", "Cu", "Cu", "Cu", "Cu", "Cu", "Cu", "Cu", "Cu", "Cu", "Cu", "Cu", "Cu", "Cu", "Cu", "Cu", "Cu", "Cu", "Cu", "Cu", "Cu", "Cu", "Cu", "Cu", "Cu", "Cu", "Cu", "Cu", "Cu", "Cu", "Cu", "Cu", "Cu", "Cu", "Cu", "Cu"], "positions_angstrom": [[2.411, 5.9, 13.448], [2.224, 1.171, 13.523], [7.115, 5.864, 13.444], [6.919, 1.119, 13.562], [2.227, 8.14, 13.442], [2.424, 3.555, 13.556], [6.921, 8.109, 13.45], [7.106, 3.5, 13.528], [9.249, 9.266, 13.564], [9.426, 4.731, 13.562], [4.555, 9.286, 13.434], [4.781, 4.728, 13.427], [9.337, 7.001, 12.443], [9.337, 2.332, 12.617], [4.668, 7.006, 12.542], [4.669, 2.336, 12.654], [1.153, 0.019, 11.28], [1.186, 4.667, 11.231], [5.825, 0.009, 11.261], [5.869, 4.655, 11.202], [3.469, 0.014, 11.205], [3.51, 4.661, 11.258], [8.15, 0.003, 11.232], [8.183, 4.65, 11.28], [2.339, 7.009, 11.193], [2.337, 2.347, 11.268], [6.998, 6.997, 11.195], [7.0, 2.322, 11.27], [-0.0, 7.002, 10.076], [-0.0, 2.334, 10.122], [4.669, 7.003, 10.083], [4.669, 2.334, 10.118], [2.334, 5.836, 8.934], [2.334, 1.167, 8.934], [7.003, 5.836, 8.934], [7.003, 1.167, 8.934], [2.334, 8.17, 8.934], [2.334, 3.501, 8.934], [7.003, 8.17, 8.934], [7.003, 3.501, 8.934], [0.0, 0.0, 8.934], [0.0, 4.668, 8.934], [4.668, 0.0, 8.934], [4.668, 4.668, 8.934], [9.337, 7.002, 7.685], [9.337, 2.334, 7.685], [4.668, 7.002, 7.685], [4.668, 2.334, 7.685], [1.12, 0.0, 6.643], [1.12, 4.669, 6.643], [5.788, 0.0, 6.643], [5.788, 4.669, 6.643], [3.548, 9.336, 6.643], [3.548, 4.668, 6.643], [8.217, 9.336, 6.643], [8.217, 4.668, 6.643], [2.334, 7.002, 6.595], [2.334, 2.334, 6.595], [7.003, 7.002, 6.595], [7.003, 2.334, 6.595], [0.0, 7.002, 5.5], [0.0, 2.334, 5.5], [4.669, 7.002, 5.5], [4.669, 2.334, 5.5], [11.475, 14.83, 15.741], [13.004, 17.059, 15.415], [10.786, 9.186, 15.604], [12.289, 11.313, 15.679], [13.622, 13.389, 15.553], [15.049, 15.611, 15.43], [16.603, 17.833, 15.736], [14.455, 9.93, 15.559], [15.788, 12.009, 15.7], [17.266, 14.144, 15.601], [9.362, 16.33, 15.077], [17.991, 10.664, 15.435], [10.069, 12.675, 15.44], [9.682, 14.549, 17.298], [11.14, 16.696, 17.222], [9.047, 8.782, 17.304], [10.421, 10.956, 17.279], [11.855, 13.076, 17.317], [13.326, 15.276, 17.268], [14.739, 17.39, 17.264], [12.616, 9.47, 17.273], [14.031, 11.662, 17.353], [15.447, 13.859, 17.275], [16.926, 15.97, 17.225], [16.216, 10.246, 17.321], [17.648, 12.376, 17.284], [11.52, 14.897, 18.993], [12.956, 17.051, 18.993], [10.802, 9.151, 18.993], [12.238, 11.306, 18.993], [13.674, 13.46, 18.993], [15.111, 15.615, 18.993], [16.547, 17.77, 18.993], [14.393, 9.869, 18.993], [15.829, 12.024, 18.993], [17.265, 14.178, 18.993], [9.365, 16.333, 18.993], [17.984, 10.587, 18.993], [10.083, 12.742, 18.993], [9.724, 14.538, 20.773], [11.16, 16.692, 20.773], [9.006, 8.792, 20.773], [10.442, 10.946, 20.773], [11.879, 13.101, 20.773], [13.315, 15.256, 20.773], [14.752, 17.41, 20.773], [12.597, 9.51, 20.773], [14.033, 11.665, 20.773], [15.47, 13.819, 20.773], [16.906, 15.974, 20.773], [16.188, 10.228, 20.773], [17.624, 12.383, 20.773]]}, "notes_on_the_results": {"known_limit": "The work to part is the strained film's, while the metal's surface energy is the unstrained one. The contact angle, the cap on the work of adhesion and any interface energy therefore mix the two, and may be biased where the strain changes the film's area by over 5%, as it does in this cell. The size of that bias wasn't calculated. "}, "run_times": ["search of a film's placings with PET-MAD (116 atoms): 58 s on 16 vCPUs (Intel Xeon).", "r²SCAN+rVV10 relaxation of a slab, 5 runs (52 to 116 atoms): 33 to 347 s each on 16 vCPUs (AMD EPYC, Intel Xeon)."]}